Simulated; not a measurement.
{"formula": "Ti4MnCo3", "space_group": "P4/mmm", "property": "plasma frequency and Fermi velocity", "method": {"name": "r²SCAN", "program": "The DFT code and BoltzTraP2 26.3.1", "known_error": "In our tests on 28 metals, its plasma frequencies missed the measured ones by 13% in the median and were mostly too high, most of all in the magnets Fe and FeSn, at 1.7 and 2.6 times the measured."}, "notes": ["BoltzTraP2 interpolated the bands from 198 irreducible k-points. The sums over the Fermi surface are at 300 K, without spin–orbit coupling. The plasma frequency is Drude's, unscreened. All electrons are taken to have one mean free path λ, which isn't calculated. Correlations that make electrons heavier are left out.", "These are the figures of the magnetic order that is given, and can change much with that order.", "The remaining notes are on the crystal's structure and ground state.", "r²SCAN can give a metal moments that are too large, or that the real one lacks, and can choose the wrong order."], "structure": {"cell": {"a": 2.974, "c": 11.937}, "sites": [["Ti", "2g", 0, 0, 0.12], ["Ti", "2g", 0, 0, 0.3734], ["Mn", "1c", 0.5, 0.5, 0], ["Co", "1d", 0.5, 0.5, 0.5], ["Co", "2h", 0.5, 0.5, 0.251]], "relaxed_in": "r²SCAN", "starting_structure": "a calculated one from the Alexandria database"}, "values": {"plasma_frequency_eV": 3.49, "rms_fermi_velocity_1e5_m_per_s": 3.61, "resistivity_times_mean_free_path_1e-16_ohm_m2": 15.7, "lowest_plasma_frequency_eV": 3.18, "highest_plasma_frequency_eV": 3.63, "resistivity_times_mean_free_path_along_best_axis_1e-16_ohm_m2": 14.8, "resistivity_times_mean_free_path_along_worst_axis_1e-16_ohm_m2": 18.1, "spin_polarisation_of_current_percent": 47}, "ground_state": {"method": "r²SCAN", "program": "dft", "energy_above_hull_meV_per_atom": 0, "magnetic_order": "ferromagnetic"}, "notes_on_the_results": {"notes": ["The plasma frequency is 3.63 eV in the ab plane and 3.18 along c, with a root mean square of 3.49.", "The resistivity times λ is 14.8 × 10⁻¹⁶ Ω m² in the ab plane and 18.1 along c, with a harmonic mean of 15.7.", "The mean plasma frequency is 3.00 eV for the majority spin and 1.79 eV for the minority spin, which add in squares. In these sums the two spins have 0.35 and 0.12 states per eV and atom, with root-mean-square velocities of 3.59 and 3.65 × 10⁵ m/s. With one relaxation time, the current's spin polarisation is 47%, in favour of the majority spin."]}, "run_times": {"this_property": ["r²SCAN single point with band energies, 3 runs (8 atoms, 864 k-points, spin-polarised): from 14 s (bands at 84 k-points) to 18 s (bands at 198 k-points) on 16 vCPUs (AMD EPYC), summing to 48 s.", "BoltzTraP2, band interpolation and Boltzmann transport, 2 runs (8 atoms, 15 bands): 7 s (84 irreducible k-points) and 8 s (198 irreducible k-points) on 4 vCPUs (AMD EPYC).", "Together these used 14 vCPU-minutes."]}}